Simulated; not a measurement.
{"formula": "Ca5PuN4", "space_group": "C2/m", "property": "magnetic ground state among collinear orders", "method": {"name": "r²SCAN", "program": "dft", "known_error": "On compounds of Ce, Yb and the actinides in our tests, it told rightly whether a magnet has a net moment or is an antiferromagnet in 29 of 41, and gave moments to 30 of 43 that have no magnetic order."}, "notes": ["The moments are spins alone, and a site's is that within a sphere whose radius is about 0.4 of its atom's shortest bond.", "A label such as Ca1 counts that element's sites, in the structure's order.", "The values with spin–orbit coupling rest on a further run, with no atom moved and the spins started along c. All the others leave it out. A small change in an actinide's spin doesn't show that the coupling matters little.", "A partly filled 5f shell has several states in r²SCAN, and a calculation can end in one that is up to 0.1 eV per atom above the lowest, with another gap and another ranking of the magnetic orders.", "The moments on plutonium are the spins alone, without the orbital moment, which opposes the spin and is usually as large or larger. The real moments on plutonium, and their order, may be quite different, or they may vanish.", "The fillings of the 5f orbitals in these states weren't compared, so some of the difference between them may not be a coupling of the spins.", "r²SCAN puts the filled 5f levels of plutonium too high and the empty ones too low, so the real gap may be much wider than r²SCAN's.", "The ground state's two gaps alone don't show whether spin–orbit coupling has inverted the bands.", "With spin–orbit coupling a gap in r²SCAN is usually too narrow, unless the bands are inverted, so it needn't be nearer the real one than the gap without."], "caution": "Some of these results are doubtful; see the notes after them.", "structure": {"cell": {"a": 15.343, "b": 3.552, "c": 7.172, "beta": 102.3}, "sites": [["Ca", "2a", 0, 0, 0], ["Ca", "4i", 0.3326, 0, 0.6411], ["Ca", "4i", 0.3421, 0, 0.2014], ["Pu", "2c", 0, 0, 0.5], ["N", "4i", 0.1578, 0, 0.5782], ["N", "4i", 0.4988, 0, 0.7357]], "relaxed_in": "r²SCAN", "starting_structure": "a calculated one from the Alexandria database"}, "values": {"magnetic_order": "antiferromagnetic", "kind_of_order_is_decided_in_this_method": true, "net_moment_μB_per_formula_unit": 0.0, "site_moments_μB": {"Ca1": [0.03, -0.03], "Pu": [3.7, -3.7], "N1": [0.07, -0.07]}, "with_spin_orbit": {"sizes_of_spin_moments_μB": {"Pu": 3.49}}, "without_it_on_the_same_k_points": {"sizes_of_spin_moments_μB": {"Pu": 3.7}}, "list_of_orders": [{"order": "the ground state's order (spins opposed in all of the Pu–Pu pairs at 3.54 Å, none at 7.19 Å and half at 7.87 Å)", "energy_meV_per_magnetic_atom": -98}, {"order": "spins opposed in all of the Pu–Pu pairs at 3.54 Å, half at 7.19 Å and half at 7.87 Å", "energy_meV_per_magnetic_atom": -95}, {"order": "spins opposed in all of the Pu–Pu pairs at 3.54 Å, all at 7.19 Å and half at 7.87 Å", "energy_meV_per_magnetic_atom": -94}, {"order": "spins opposed in half of the Pu–Pu pairs at 3.54 Å, none at 7.19 Å and 1/4 at 7.87 Å", "energy_meV_per_magnetic_atom": -69}, {"order": "parallel spins", "energy_meV_per_magnetic_atom": 0}]}, "ground_state": {"method": "r²SCAN", "program": "dft", "energy_above_hull_meV_per_atom": 46}, "notes_on_the_results": {"notes": ["By their coarse meshes of k-points, the list's energies can be several meV off.", "Spins are opposed in all of the Pu–Pu pairs at 3.55 Å. The spins form alternating (110) layers, 3.5 Å apart.", "This is the lowest state found from nine collinear starts. The list's distances and energies, per Pu, are from rougher runs with fewer k-points, on the structure relaxed from parallel spins. With the two compared states relaxed and with the full k-points, this state lies 131 meV per Pu below parallel spins. The list leaves out further states, from −47 up. In the list, the state at 0 is a metal.", "In its magnetic order, a distortion strains the crystal by up to 0.2%, which is averaged out in the structure that is given.", "A run with spin–orbit coupling can settle in several states, so it was started both afresh and from the saved density of a run without the coupling. The start from the density gives the values with the coupling, since it ended 161 meV per Pu atom below the fresh start, which had no gap, or one under 0.05 eV. These starts can't rule out a still lower state. Each run that read the density was on the DFT code, and its time includes a repeat of the run that saved it."]}}